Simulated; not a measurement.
{"formula": "Ba2SrAl2As4", "space_group": "C2/m", "property": "Seebeck coefficient against doping and temperature", "of": {"carriers": "holes"}, "method": {"name": "Boltzmann equation at a constant relaxation time, on r²SCAN's bands with spin–orbit coupling and without rVV10", "program": "The DFT code and BoltzTraP2 26.3.1", "known_error": "In our tests on 18 doped crystals with gaps under 1 eV in r²SCAN, it missed 76 measured coefficients by 24 μV/K in the median, and nine in ten by under 100."}, "notes": ["BoltzTraP2 interpolated the bands from 402 k-points that symmetry leaves distinct, and misses further points near the edges by about 1 meV.", "The undoped values hang on the gap, and the coefficient above all on the assumption that electrons and holes have the same relaxation time. At 300 K they hold only for a perfect crystal, since a real one's defects can outnumber so few carriers. At 300 K the coefficient can be tens of μV/K off, since the sums count no state over 18 kT from the Fermi level.", "Each mass is that of one parabolic band with as many holes and the same conductivity or Seebeck coefficient. Those are of the holes alone, and count the undoped crystal's own among them.", "The values without an axis are for grains of all orientations side by side. In so low a symmetry the axes are the conductivity's principal ones, which are found anew at each doping and temperature.", "While one sign of carrier conducts, the coefficient depends on how the relaxation time changes with energy, and not on its length. The second set of values has scattering in proportion to the density of states, which in doped crystals missed measurements by more, nearly always falling short, and sometimes had the wrong sign.", "The highest power factor is sought among the dopings of 10¹⁷ to 10²¹ per cm³ that give the coefficient the carriers' own sign, and leave the Fermi level within 0.5 eV of the gap.", "Doping only moves the Fermi level in the static crystal's bands, which is crude at 10²¹ per cm³. Phonon drag and polarons are left out, and whether the crystal can be so doped or so heated isn't calculated."], "caution": "Some of these results are doubtful; see the notes after them.", "structure": {"cell": {"a": 16.29, "b": 4.175, "c": 7.9, "beta": 110.69}, "sites": [["Ba", "4i", 0.124, 0, 0.5448], ["Sr", "2a", 0, 0, 0], ["Al", "4i", 0.3281, 0, 0.0263], ["As", "4i", 0.2123, 0, 0.1781], ["As", "4i", 0.4707, 0, 0.2592]], "relaxed_in": "r²SCAN+rVV10", "starting_structure": "a calculated one from the Alexandria database"}, "values": {"net_doping_per_cm3": [1e+18, 1e+19, 1e+20, 1e+21], "seebeck_coefficient_microvolt_per_K": {"300 K": [521, 326, 153, 39], "600 K": [402, 422, 234, 76], "900 K": [-96, 267, 278, 106]}, "seebeck_coefficient_with_scattering_by_density_of_states_microvolt_per_K": {"300 K": [451, 257, 96, 9], "600 K": [5, 343, 170, 37], "900 K": [-290, -54, 208, 62]}, "seebeck_coefficient_by_axis_microvolt_per_K": {"best conducting": {"300 K": [517, 322, 145, 59], "600 K": [530, 410, 219, 98], "900 K": [-258, 126, 266, 126]}, "second": {"300 K": [531, 337, 174, 26], "600 K": [205, 450, 267, 64], "900 K": [216, 389, 306, 97]}, "third": {"300 K": [520, 324, 149, 17], "600 K": [495, 408, 216, 38], "900 K": [103, 345, 252, 64]}}, "conductivity_over_relaxation_time_1e18_per_ohm_m_s": {"300 K": [0.042, 0.42, 4.0, 30], "600 K": [0.049, 0.37, 3.6, 27], "900 K": [0.37, 0.45, 3.1, 25]}, "conductivity_over_relaxation_time_by_axis_1e18_per_ohm_m_s": {"best conducting": {"300 K": [0.072, 0.71, 6.7, 39], "600 K": [0.068, 0.59, 5.5, 36], "900 K": [0.7, 0.59, 4.5, 34]}, "second": {"300 K": [0.032, 0.32, 3.2, 38], "600 K": [0.055, 0.34, 3.5, 35], "900 K": [0.29, 0.56, 3.5, 32]}, "third": {"300 K": [0.023, 0.23, 2.2, 13], "600 K": [0.023, 0.19, 1.8, 11], "900 K": [0.11, 0.19, 1.4, 9.0]}}, "undoped_seebeck_coefficient_microvolt_per_K": {"300 K": -311, "600 K": -179, "900 K": -146}, "undoped_seebeck_coefficient_with_scattering_by_density_of_states_microvolt_per_K": {"300 K": -747, "600 K": -418, "900 K": -300}, "undoped_seebeck_coefficient_by_axis_microvolt_per_K": {"best conducting": {"300 K": -718, "600 K": -390, "900 K": -290}, "second": {"300 K": 300, "600 K": 200, "900 K": 166}, "third": {"300 K": 99, "600 K": 67, "900 K": 49}}, "undoped_conductivity_over_relaxation_time_1e18_per_ohm_m_s": {"300 K": 8.1e-05, "600 K": 0.038, "900 K": 0.39}, "undoped_conductivity_over_relaxation_time_by_axis_1e18_per_ohm_m_s": {"best conducting": {"300 K": 0.00014, "600 K": 0.071, "900 K": 0.77}, "second": {"300 K": 7.5e-05, "600 K": 0.032, "900 K": 0.28}, "third": {"300 K": 2.8e-05, "600 K": 0.012, "900 K": 0.11}}, "undoped_carriers_of_each_sign_per_cm3": {"300 K": 640000000000000.0, "600 K": 3.3e+17, "900 K": 3.6e+18}, "fermi_level_below_the_valence_band_top_eV": {"300 K": [-0.09, -0.03, 0.05, 0.23], "600 K": [-0.24, -0.12, 0.01, 0.22], "900 K": [-0.31, -0.23, -0.05, 0.2]}, "conductivity_mass_in_electron_masses": {"300 K": [0.67, 0.67, 0.7, 0.95], "600 K": [0.76, 0.76, 0.78, 1.0], "900 K": [0.87, 0.88, 0.9, 1.1]}, "seebeck_mass_in_electron_masses": {"300 K": [1.2, 1.3, 1.4, 1.3], "600 K": [1.4, 1.4, 1.4, 1.3], "900 K": [1.4, 1.4, 1.4, 1.3]}, "highest_power_factor_over_relaxation_time_1e10_W_per_m_K2_s": {"300 K": 9.9, "600 K": 23, "900 K": 34}, "doping_at_that_power_factor_per_cm3": {"300 K": 2e+20, "600 K": 3e+20, "900 K": 4e+20}, "seebeck_coefficient_at_that_power_factor_microvolt_per_K": {"300 K": 119, "600 K": 156, "900 K": 168}, "gap_of_these_bands_eV": 0.52}, "ground_state": {"method": "r²SCAN+rVV10", "program": "dft", "energy_above_hull_meV_per_atom": 25, "magnetic_order": "none"}, "notes_on_the_results": {"notes": ["The undoped crystal's own electrons and holes change the coefficient by 10 μV/K or more up to 10¹⁸ per cm³ at 600 K and up to 10¹⁹ at 900 K, and the second set's often at heavier doping and lower temperature too. Those values, of which some even have their sign reversed, hang on the gap, and on giving electrons and holes the same relaxation time. r²SCAN usually makes a gap too narrow. HSE06 gives these bands a gap of 0.76 eV.", "The bands have a gap of 0.52 eV, against a gap of 0.53 eV without spin–orbit coupling.", "Within 0.3 eV of their top, the valence bands have maxima at a point near k = (1, 0.13, 0) (2 valleys) and at the zone-boundary point k = (1, 0, −0.5) (one valley, 0.07 eV lower). Here k is in the reciprocal axes of the conventional cell. Valleys with a barrier of under 15 meV between them count as one.", "The remaining notes are on the crystal's structure and ground state.", "At its size, the gap in r²SCAN+rVV10 is typically 20 to 40% too narrow, by our tests, and can be under half the real one."]}, "run_times": {"this_property": ["r²SCAN single point, 2 runs (9 atoms): 10 s (36 k-points) and 16 s (160 k-points) on 4 vCPUs (AMD EPYC).", "r²SCAN single point with band energies (9 atoms, 96 k-points, bands at 178 k-points): 13 s on 16 vCPUs (AMD EPYC).", "r²SCAN single point with band energies, 2 runs (9 atoms, 96 k-points): 18 s (bands at 32 k-points) and 19 s (bands at 37 k-points) on 4 vCPUs (AMD EPYC).", "r²SCAN+SOC single point with band energies, 3 runs (9 atoms, 80 k-points): from 26 s (bands at 50 k-points) to 62 s (bands at 155 k-points) on 16 vCPUs (AMD EPYC), summing to 2.4 min.", "BoltzTraP2, band interpolation and Boltzmann transport (9 atoms, 7 bands, 402 irreducible k-points): 5 s on 4 vCPUs (AMD EPYC).", "BoltzTraP2, band interpolation and search for valleys (9 atoms, 7 bands, 402 irreducible k-points): 3 s on 4 vCPUs (AMD EPYC).", "Together these used 46 vCPU-minutes."]}}